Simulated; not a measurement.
{"formula": "Y6As2PTe3", "space_group": "C2/m", "property": "electric field gradients and quadrupole couplings", "method": {"name": "r²SCAN+rVV10", "program": "dft", "known_error": "In our tests on 74 crystals, 83 quadrupole couplings of various elements lay typically 10% from the measured ones, and within 25% four times in five, though small ones can be far off."}, "notes": ["The gradients are for atoms at rest. Vzz is the tensor's principal value of largest size. A coupling is the size of eQVzz/h, for the isotope's tabulated quadrupole moment Q (Stone, IAEA, INDC(NDS)-0833, 2021). A site's number counts its element's sites in the structure's order.", "Spin–orbit coupling is left out, which can move the gradients at and beside Te. In our tests it moved some heavy elements' by next to nothing, and Bi's in Bi₂Se₃ by over half."], "caution": "Some of these results are doubtful; see the notes after them.", "structure": {"cell": {"a": 18.505, "b": 4.156, "c": 8.522, "beta": 105.25}, "sites": [["Y", "4i", 0.1552, 0, 0.0963], ["Y", "4i", 0.173, 0, 0.5646], ["Y", "4i", 0.4944, 0, 0.7768], ["As", "4i", 0.3335, 0, 0.6675], ["P", "2a", 0, 0, 0], ["Te", "2c", 0, 0, 0.5], ["Te", "4i", 0.3317, 0, 0.1667]], "relaxed_in": "r²SCAN+rVV10", "starting_structure": "a calculated one from the Alexandria database"}, "values": {"sites": {"Y1": {"Vzz_1e21_V_per_m2": 0.62, "asymmetry": 0.59}, "Y2": {"Vzz_1e21_V_per_m2": 0.32, "asymmetry": 0.57}, "Y3": {"Vzz_1e21_V_per_m2": 0.43, "asymmetry": 0.13}, "As": {"Vzz_1e21_V_per_m2": 0.85, "asymmetry": 0.57, "Vzz_axis": "at 65° to its shortest bond (to Y)", "isotope": "75As", "quadrupole_coupling_size_MHz": 6.39, "highest_NQR_line_MHz": 3.36}, "P": {"Vzz_1e21_V_per_m2": -0.38, "asymmetry": 0.64}, "Te1": {"Vzz_1e21_V_per_m2": 4.22, "asymmetry": 0.09}, "Te2": {"Vzz_1e21_V_per_m2": 3.79, "asymmetry": 0.04}}}, "ground_state": {"method": "r²SCAN+rVV10", "program": "dft", "energy_above_hull_meV_per_atom": 12, "magnetic_order": "none"}, "notes_on_the_results": {"notes": ["At As, a coarser mesh of k-points changes the gradient by 6%.", "By Löwdin's projections, As's p orbital along the axis of Vzz holds 1.37 electrons, and the two across it 1.35 each on average. These counts move charge from anions to cations, so they compare only between sites with like neighbours, and to about 0.03 electron. In our tests an imbalance of under 0.2 electron followed the gradient poorly.", "At Y1, Y2, Y3, P, Te1 and Te2, a coarser mesh of k-points may change the gradient by up to a quarter, or by 0.04 × 10²¹ V/m² where it is small."]}, "run_times": {"this_property": ["r²SCAN+rVV10 single point with electric field gradients, 2 runs (12 atoms): 15 s (288 k-points) and 30 s (600 k-points) on 16 vCPUs (AMD EPYC).", "r²SCAN+rVV10 single point (12 atoms, 288 k-points): 28 s on 16 vCPUs (AMD EPYC).", "Together these used 19 vCPU-minutes."]}}